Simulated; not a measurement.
{"material": "bilayer LiAuI₄", "family": "bilayers of layered halides, oxides and other crystals", "design": {"layer": "LiAuI4"}, "joint": "bilayer LiAuI₄", "method": "Two layers in vacuum, at 0 K, with their atoms and lattice relaxed in r²SCAN+rVV10 (PAW, 500 eV, and 700 eV for the lattice). They are also pressed up to 1.2 Å closer and relaxed again, and the lower minimum is kept. Stiffnesses are those between the layers' centres of mass, with each plane of atoms free to move as a whole, and that for shear is the mean of two directions. The parted layers keep the joint's lattice. Where a crystal has two unlike gaps that alternate, only one is calculated. Band gaps are found on a k-mesh, where any spin–orbit shift is r²SCAN's, and any shift to HSE06 is interpolated from a mesh that may be coarser. Energies and forces have no spin–orbit coupling or dipole correction. No other stacking, magnetic order or charge-density wave is sought.", "check_against_measurements": {"summary": "The gap was compared with those of 43 bulk crystals (Crystallography Open Database), 36 of them with halogens outermost. On the 40 that gave a value it was 0.02 Å too wide on average, and 0.11 Å off in a change between two of them, against 1.0 Å for predicting none. Only three had gaps under 2 Å, which came out about 0.16 Å too narrow, and without them the error is 0.09 Å against 0.46. All but one had at most 8 atoms in a layer's cell, as only half of the list does. The comparison leaves out hydroxides, which are unchecked, and five layers with pnictogens outermost that had been compared earlier, one of which was 1.1 Å wider than its bulk crystal. The stiffnesses were compared with 13 crystals' each, nearly all from a bulk crystal's elastic constants or vibrations, which needn't be a bilayer's. A change in the shear stiffness was off by a factor of 2.3, against 2.7 for predicting none, and one in the normal stiffness by a factor of 2.6, which is no better than predicting none. Without that same pnictogen the factors are 1.5 and 1.9. The work of separation is unchecked.", "properties": {"gap between the layers": {"bar": "met", "least_change_taken_as_resolved": "0.35 Å"}}, "failed": {"normal stiffness": "an error in a change of 0.96 in the logarithm, against a bar of 0.25 and 0.88 for predicting no change"}}, "start": "The layers began as they lie in a measured crystal, of space group 14 (the Crystallography Open Database's entry 1510187; Lang et al., Zeitschrift für anorganische und allgemeine Chemie, 1997). Their gap began at 2.85 Å. Once relaxed, they were pressed 1.2 Å closer and relaxed again, which led to the same energy, within 0.002 J/m².", "spins": "The calculation has no spin polarisation.", "k_mesh": [13, 8], "values": {"normal_stiffness_GPa_per_nm": 43.5, "breathing_mode_per_cm": 24.8, "breathing_mode_share_of_rigid_motion": 0.95, "shear_stiffness_GPa_per_nm": 17.0, "shear_modes_per_cm": [15.5, 15.6], "gap_between_outermost_nuclei_angstrom": 2.863, "nearest_atoms": "I–I", "nearest_distance_angstrom": 3.82, "work_of_separation_J_per_m2": 0.256, "rigid_pull_angstrom_and_J_per_m2": [[-0.3605, 0.0448], [-0.1805, 0.0094], [-0.0005, 0.0], [0.1795, 0.0066], [0.3595, 0.0225], [0.5395, 0.043], [0.7195, 0.0653], [0.8995, 0.0874], [1.0795, 0.1083]], "one_layer_as_it_lies_in_the_joint": {"method": "HSE06 plus r²SCAN's spin–orbit shift", "band_gap_eV": 1.49}, "bilayer": {"method": "HSE06 plus r²SCAN's spin–orbit shift", "band_gap_eV": 1.31}}, "structure_before_relaxing": {"lattice_angstrom": [[4.339, 0.0, 0.0], [0.0, 7.1, 0.0], [0.0, 0.0, 25.92]], "symbols": ["Li", "I", "I", "I", "I", "Au", "Li", "I", "I", "I", "I", "Au"], "positions_angstrom": [[0.0, 0.0, 9.738], [2.104, 5.665, 8.218], [2.235, 1.435, 11.257], [0.711, 4.819, 11.537], [3.628, 2.281, 7.938], [2.17, 3.55, 9.738], [2.17, 3.95, 16.182], [0.065, 2.514, 14.663], [1.458, 1.669, 17.982], [2.881, 6.231, 14.383], [4.274, 5.385, 17.702], [0.0, 0.4, 16.182]], "layer": [0, 0, 0, 0, 0, 0, 1, 1, 1, 1, 1, 1]}, "structure": {"lattice_angstrom": [[4.3146, 0.0, 0.0], [0.0, 7.0715, 0.0], [0.0, 0.0, 25.92]], "symbols": ["Li", "I", "I", "I", "I", "Au", "Li", "I", "I", "I", "I", "Au"], "positions_angstrom": [[0.003, 0.078, 9.698], [2.136, 5.76, 8.181], [2.191, 1.425, 11.251], [0.67, 4.836, 11.529], [3.646, 2.31, 7.897], [2.141, 3.575, 9.696], [2.161, 3.856, 16.223], [0.034, 2.509, 14.669], [1.489, 1.624, 18.023], [2.827, 6.17, 14.392], [4.293, 5.246, 17.74], [-0.016, 0.359, 16.225]], "layer": [0, 0, 0, 0, 0, 0, 1, 1, 1, 1, 1, 1]}, "run_times": ["r²SCAN+rVV10 relaxation of the lattice in the DFT code, 2 runs (12 atoms): 660 to 702 s each on 16 vCPUs (AMD EPYC).", "r²SCAN+rVV10 relaxation (12 atoms): 39 s on 16 vCPUs (AMD EPYC).", "r²SCAN+rVV10 relaxation, 2 runs (6 atoms): 567 to 582 s each on 4 vCPUs (AMD EPYC).", "r²SCAN+rVV10 single points, 6 runs (12 atoms): 182 to 621 s each on 16 vCPUs (AMD EPYC, Intel Xeon).", "r²SCAN+rVV10 band edges, 4 runs (6 to 12 atoms): 16 to 25 s each on 16 vCPUs (AMD EPYC).", "r²SCAN spin–orbit band edges, 2 runs (6 to 12 atoms): 122 to 277 s each on 16 vCPUs (AMD EPYC).", "HSE06 band edges, 2 runs (6 to 12 atoms): 113 to 227 s each on 16 vCPUs (AMD EPYC)."]}